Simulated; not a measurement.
{"material": "amorphous SiO₂/largely crystalline HfO₂ with an oxide layer of 50% Dy and 50% Ra, at 3.6×10¹⁴ cations/cm²", "family": "thinner and thicker dipole layers between amorphous silica and largely crystalline hafnia", "design": {"dopant": "Ra", "codopant": "Dy", "share": 50, "cations": 4}, "added_cations_1e14_per_cm2": {"Dy": 1.81, "Ra": 1.81}, "method": "Learned potentials made this structure. NEP89 quenched the two films, and PET-MAD relaxed them, and then, with every mass set to 25 u, melted the middle of the stack at 5000 K, held it at 3200 K for 4.5 ps, cooled it to 1400 K in 9 ps and then to 100 K, and relaxed it. r²SCAN in our DFT code at 500 eV (PAW, Γ point, dipole correction) then relaxed it for up to 12 steps, towards 0.12 eV/Å. Atoms tagged 0 stayed where the potentials put them, and those tagged 2 moved as one body. The undoped stacks' and crystalline oxides' values were calculated beforehand in our DFT code, with the same PAW files. A threshold shift is the vacuum step of a blank, which is the same stack with a layer of HfO₂, less this stack's. The learned potential is poor for open 4f shells, so it melted Y in place of Dy, and only the DFT relaxation tells the two apart. There Dy is trivalent, with its 4f electrons held in the core, so their levels are left out of the gap. The blank's layer has as many cations as this one. What HSE06 adds to the blank is taken from a blank with eight. No cell was tested for whether bonds still join the silica to the hafnia.", "check_against_measurements": "At this dose the method failed its check. With La, Al and Y, mean shifts from the blank were 0.165 V off, where predicting no shift gives 0.166, though the three came out in the measured order. From the stack with no layer, which wasn't the check's zero, they were 0.05 V off. The measured values were interpolated or scaled from other doses, and the other elements and quantities are unchecked at this one. Measured with Dy alone, in other stacks: about −0.25 V from a 1 nm cap, of which an unknown share reached the interface (Van Elshocht et al., Journal of Vacuum Science and Technology B 27, 209, 2009). No measured shift was compared for Ra.", "limits": "There is no silicon channel, gate metal or fixed charge, and the layer was put at the interface by hand. The potentials have no explicit long-range electrostatics. PET-MAD's energies favour large dipoles more than r²SCAN's do, so it probably exaggerates differences between layers. The slab's free faces can set its gap. The melt's height is fixed by an assumed volume for each oxide, which the added thickness mostly repeats.", "note": "This is one small glass. Its step scatters from glass to glass by 0.6 to 1.2 V, depending on the layer, so only the mean of many is a prediction. A state's shares are as our DFT code divides it among the atoms, and another division would give other shares.", "caution": "Some of these results are doubtful; see the notes after them.", "zero_of_the_shifts": "The blank only adds HfO₂ to HfO₂, which should shift nothing, yet its vacuum step lies 0.21 ± 0.05 V from that of the stack with no layer, for an unknown cause. So the zero of these shifts is unsure by about that much, and those from the blank were mostly more negative than the measured ones.", "threshold_shift_of_all_cells_V": {"mean": -0.518, "standard_error": 0.079, "cells": 128, "mean_from_the_stack_with_no_layer": -0.305}, "r2SCAN": {"vacuum_step_hafnia_less_silica_eV": -1.306, "slab_gap_eV": 4.317, "highest_filled_state_shares": {"O": 0.95, "Si": 0.0, "Hf": 0.05, "Ra": 0.0, "Dy": 0.0}, "lowest_empty_state_shares": {"O": 0.4, "Si": 0.0, "Hf": 0.6, "Ra": 0.0, "Dy": 0.0}, "threshold_shift_V": -0.108, "largest_force_left_eV_per_angstrom": 0.029, "dopants": {"Dy": {"effective_coordination_number": 5.09, "oxygen_bond_angstrom": 2.277, "share_of_its_oxygens_on_Si": 0.6, "share_of_its_oxygens_on_Hf": 0.5}, "Ra": {"effective_coordination_number": 5.9, "oxygen_bond_angstrom": 2.781, "share_of_its_oxygens_on_Si": 0.58, "share_of_its_oxygens_on_Hf": 0.67}}, "Si_O_Si_bridges": 40, "oxygens_on_one_Si": 16, "O_O_bonds": 0}, "structure_from_the_learned_potentials": {"cell_angstrom": [10.5, 10.5, 28.0], "elements": "O O O O O Si Si Si Si O Si Si O O O O O O O O Si Si O O Si Si O O O O Si O O Si Si O O Si O O Si Si Si Si O Si O O O O O O Si Si O O O Si O O O O O Si O O O O O Si O O Hf O Hf Hf Hf Hf O O O O O O O O O O O Hf O O O O O O O O O O O O O O Hf Hf Hf O O O O O Hf Hf Hf O O O O O Hf Hf Hf Hf Hf Hf O Hf O Hf Hf O O O O O Hf Hf O O Hf O O O Ra O Dy Dy O O Ra O O", "tags": "011010011110010011100101011000111100001111111011100001110000000000111001221111211121211221222121121212211212212121211212122122221122111121222112111111111", "positions_angstrom": [[1.5, 6.109, 8.736], [9.476, 3.517, 13.611], [1.285, 3.549, 15.533], [9.453, 1.032, 5.409], [3.574, 9.18, 10.89], [4.208, 8.184, 6.414], [9.647, 2.476, 6.204], [1.94, 8.901, 11.163], [5.204, 9.52, 10.843], [6.829, 7.137, 14.044], [7.236, 4.116, 9.664], [3.072, 6.487, 8.603], [7.533, 4.379, 8.105], [9.796, 6.653, 10.141], [8.498, 3.562, 5.79], [2.8, 2.696, 7.728], [1.806, 1.481, 9.778], [10.27, 2.05, 11.585], [1.612, 2.833, 13.135], [9.347, 2.106, 7.767], [7.524, 4.675, 6.519], [9.545, 5.572, 11.312], [7.769, 8.031, 7.848], [3.87, 1.871, 14.358], [6.704, 9.218, 7.878], [0.362, 7.19, 9.061], [0.35, 4.635, 11.602], [3.265, 4.152, 5.644], [8.193, 6.123, 6.134], [9.105, 8.671, 5.608], [1.847, 5.083, 15.314], [4.27, 4.454, 12.049], [9.596, 0.514, 9.825], [0.19, 3.314, 12.535], [9.963, 10.041, 5.92], [0.976, 9.902, 5.401], [5.645, 8.907, 6.693], [2.952, 1.328, 8.593], [6.048, 9.7, 14.719], [5.445, 0.684, 11.113], [5.289, 1.801, 9.922], [4.464, 4.702, 10.486], [0.486, 0.972, 10.6], [5.31, 3.183, 17.98], [1.553, 7.992, 12.417], [2.338, 2.895, 6.171], [1.106, 10.29, 11.513], [4.269, 3.093, 9.973], [6.772, 2.512, 9.796], [3.351, 7.867, 7.767], [0.69, 3.065, 6.039], [9.98, 10.101, 7.543], [4.397, 5.188, 6.282], [6.817, 8.694, 13.579], [5.936, 9.124, 9.403], [1.675, 3.292, 18.88], [5.934, 4.643, 6.079], [2.359, 10.478, 6.016], [3.961, 5.355, 7.85], [3.424, 9.337, 5.594], [2.252, 0.192, 7.648], [2.692, 1.472, 5.421], [4.458, 0.77, 8.856], [8.807, 7.499, 6.741], [10.143, 7.243, 7.604], [4.354, 6.725, 5.667], [1.222, 8.411, 9.74], [5.991, 5.042, 10.09], [8.413, 4.503, 10.713], [9.003, 0.622, 8.324], [7.481, 0.161, 7.894], [5.97, 8.886, 12.145], [4.008, 4.992, 22.17], [5.158, 3.241, 22.595], [8.006, 8.437, 18.515], [1.955, 1.691, 14.745], [0.469, 6.864, 17.111], [0.503, 10.104, 16.878], [10.408, 3.251, 22.599], [4.159, 6.831, 18.524], [6.958, 6.672, 18.975], [4.126, 3.165, 19.12], [2.716, 3.249, 22.546], [6.75, 3.289, 18.71], [5.479, 4.992, 20.781], [9.227, 3.174, 18.618], [10.09, 4.98, 17.118], [5.478, 8.494, 20.779], [10.405, 10.25, 22.594], [5.95, 10.366, 16.734], [7.963, 10.248, 22.544], [8.005, 8.498, 20.587], [5.479, 1.495, 20.776], [0.885, 0.003, 14.839], [2.713, 10.246, 22.542], [6.805, 8.6, 16.973], [8.362, 9.228, 13.432], [2.757, 1.501, 20.587], [9.394, 6.97, 18.382], [2.756, 8.499, 20.582], [4.748, 4.462, 17.178], [5.155, 10.244, 22.591], [5.153, 6.742, 22.594], [2.188, 5.49, 16.871], [4.443, 3.687, 13.784], [1.344, 10.25, 21.068], [3.183, 1.298, 18.488], [8.006, 4.996, 20.589], [10.404, 6.747, 22.595], [7.413, 1.154, 16.566], [7.961, 6.751, 22.545], [6.876, 10.356, 18.87], [6.597, 3.245, 21.069], [8.387, 1.298, 18.325], [1.347, 3.251, 21.071], [1.709, 10.276, 18.882], [3.277, 5.082, 14.584], [8.008, 1.5, 20.588], [9.432, 9.985, 18.302], [7.965, 3.248, 22.546], [3.211, 5.077, 18.582], [4.006, 8.494, 22.167], [9.256, 8.497, 22.172], [8.284, 5.13, 18.291], [6.593, 6.744, 21.07], [9.259, 4.997, 22.173], [2.712, 6.749, 22.538], [4.011, 1.494, 22.17], [1.592, 6.748, 18.95], [0.365, 3.163, 17.416], [6.594, 10.246, 21.069], [0.228, 8.499, 20.782], [4.198, 9.988, 17.963], [7.537, 5.32, 16.475], [1.91, 8.46, 16.928], [2.055, 1.421, 16.843], [9.26, 1.5, 22.174], [3.004, 8.446, 18.571], [0.229, 1.503, 20.783], [2.757, 4.994, 20.585], [1.342, 6.748, 21.066], [9.979, 1.449, 16.87], [4.934, 1.756, 17.286], [0.227, 4.998, 20.78], [7.824, 1.376, 13.62], [0.755, 6.233, 14.966], [8.048, 5.214, 14.331], [10.379, 8.157, 13.775], [3.618, 6.051, 10.107], [9.18, 6.335, 12.695], [5.267, 6.748, 16.055], [10.049, 8.426, 16.092], [6.351, 3.845, 14.082]]}, "structure_after_r2SCAN": {"cell_angstrom": [10.5, 10.5, 28.0], "elements": "O O O O O Si Si Si Si O Si Si O O O O O O O O Si Si O O Si Si O O O O Si O O Si Si O O Si O O Si Si Si Si O Si O O O O O O Si Si O O O Si O O O O O Si O O O O O Si O O Hf O Hf Hf Hf Hf O O O O O O O O O O O Hf O O O O O O O O O O O O O O Hf Hf Hf O O O O O Hf Hf Hf O O O O O Hf Hf Hf Hf Hf Hf O Hf O Hf Hf O O O O O Hf Hf O O Hf O O O Ra O Dy Dy O O Ra O O", "tags": "011010011110010011100101011000111100001111111011100001110000000000111001221111211121211221222121121212211212212121211212122122221122111121222112111111111", "positions_angstrom": [[1.5, 6.109, 8.736], [9.515, 3.52, 13.517], [1.295, 3.407, 15.349], [9.453, 1.032, 5.409], [3.571, 9.218, 10.837], [4.208, 8.184, 6.414], [9.647, 2.476, 6.204], [1.954, 8.903, 11.12], [5.2, 9.525, 10.796], [6.84, 7.054, 13.863], [7.229, 4.113, 9.656], [3.072, 6.487, 8.603], [7.533, 4.379, 8.105], [9.798, 6.672, 10.11], [8.498, 3.562, 5.79], [2.8, 2.696, 7.728], [1.799, 1.476, 9.766], [10.221, 2.035, 11.504], [1.621, 2.752, 12.97], [9.347, 2.106, 7.767], [7.524, 4.675, 6.519], [9.569, 5.561, 11.251], [7.769, 8.031, 7.848], [3.846, 1.706, 14.194], [6.704, 9.218, 7.878], [0.373, 7.205, 9.047], [0.373, 4.61, 11.488], [3.265, 4.152, 5.644], [8.193, 6.123, 6.134], [9.105, 8.671, 5.608], [1.842, 4.946, 15.131], [4.278, 4.402, 12.004], [9.596, 0.454, 9.81], [0.198, 3.296, 12.427], [9.963, 10.041, 5.92], [0.976, 9.902, 5.401], [5.645, 8.907, 6.693], [2.952, 1.328, 8.593], [6.063, 9.625, 14.543], [5.459, 0.681, 11.09], [5.294, 1.801, 9.907], [4.459, 4.694, 10.457], [0.478, 0.947, 10.571], [5.298, 3.052, 17.764], [1.598, 7.953, 12.34], [2.338, 2.895, 6.171], [1.105, 10.277, 11.496], [4.274, 3.089, 9.924], [6.771, 2.512, 9.768], [3.351, 7.867, 7.767], [0.69, 3.065, 6.039], [9.98, 10.101, 7.543], [4.397, 5.188, 6.282], [6.848, 8.615, 13.433], [5.92, 9.127, 9.36], [1.68, 3.13, 18.654], [5.934, 4.643, 6.079], [2.359, 10.478, 6.016], [3.961, 5.355, 7.85], [3.424, 9.337, 5.594], [2.252, 0.192, 7.648], [2.692, 1.472, 5.421], [4.458, 0.77, 8.856], [8.807, 7.499, 6.741], [10.143, 7.243, 7.604], [4.354, 6.725, 5.667], [1.231, 8.44, 9.691], [5.986, 5.041, 10.074], [8.413, 4.508, 10.682], [9.003, 0.622, 8.324], [7.481, 0.161, 7.894], [5.982, 8.818, 12.022], [4.009, 4.857, 21.945], [5.159, 3.106, 22.37], [8.004, 8.293, 18.28], [1.936, 1.541, 14.541], [0.459, 6.723, 16.914], [0.492, 9.973, 16.697], [10.409, 3.116, 22.374], [4.152, 6.701, 18.307], [6.956, 6.549, 18.767], [4.137, 3.036, 18.927], [2.717, 3.114, 22.32], [6.734, 3.162, 18.5], [5.48, 4.857, 20.556], [9.223, 3.045, 18.426], [10.06, 4.844, 16.892], [5.479, 8.359, 20.553], [10.406, 10.115, 22.368], [5.948, 10.23, 16.545], [7.964, 10.113, 22.319], [8.006, 8.363, 20.362], [5.48, 1.36, 20.551], [0.826, -0.135, 14.648], [2.714, 10.11, 22.316], [6.809, 8.47, 16.752], [8.387, 9.143, 13.278], [2.758, 1.366, 20.361], [9.39, 6.825, 18.181], [2.757, 8.364, 20.356], [4.718, 4.309, 16.94], [5.156, 10.109, 22.366], [5.154, 6.607, 22.368], [2.167, 5.345, 16.691], [4.453, 3.532, 13.691], [1.345, 10.116, 20.843], [3.168, 1.181, 18.261], [8.008, 4.862, 20.364], [10.405, 6.612, 22.37], [7.394, 1.045, 16.383], [7.962, 6.616, 22.319], [6.874, 10.219, 18.66], [6.598, 3.11, 20.844], [8.383, 1.169, 18.119], [1.348, 3.116, 20.845], [1.707, 10.146, 18.667], [3.281, 4.949, 14.432], [8.009, 1.365, 20.363], [9.43, 9.862, 18.112], [7.966, 3.113, 22.321], [3.232, 4.945, 18.362], [4.007, 8.358, 21.942], [9.257, 8.362, 21.947], [8.266, 5.003, 18.072], [6.594, 6.609, 20.844], [9.26, 4.862, 21.948], [2.713, 6.614, 22.312], [4.012, 1.359, 21.944], [1.584, 6.63, 18.736], [0.343, 3.038, 17.212], [6.596, 10.111, 20.844], [0.229, 8.364, 20.557], [4.181, 9.847, 17.73], [7.495, 5.186, 16.294], [1.894, 8.33, 16.713], [2.043, 1.269, 16.62], [9.261, 1.365, 21.948], [3.001, 8.31, 18.349], [0.23, 1.368, 20.557], [2.758, 4.859, 20.359], [1.343, 6.613, 20.841], [9.97, 1.322, 16.674], [4.917, 1.623, 17.082], [0.228, 4.863, 20.555], [7.947, 1.282, 13.618], [0.776, 6.119, 14.791], [8.015, 5.133, 14.18], [10.37, 8.095, 13.655], [3.624, 6.061, 10.102], [9.228, 6.309, 12.636], [5.157, 6.657, 15.786], [10.016, 8.298, 15.936], [6.354, 3.716, 13.934]]}, "notes_on_the_results": {"known_limit": "Where our DFT code holds a lanthanide's 4f shell in the core, it uses pslibrary's PAW files with an added f projector. That projector was set by agreement with VASP, so a repeat in VASP isn't wholly independent. "}, "run_times": ["melt and quench of 2 cells with the learned potential PET-MAD, 64 runs (153 atoms): 2,595 to 5,361 s each on 4 vCPUs (AMD EPYC, Intel Xeon).", "r²SCAN relaxation in our DFT code, 128 runs (153 atoms): 208 to 2,687 s each on 16 vCPUs (AMD EPYC, Intel Xeon).", "HSE06 single point in our DFT code, 4 runs (153 atoms): 413 to 945 s each on 16 vCPUs (AMD EPYC, Intel Xeon)."]}